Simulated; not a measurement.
{"formula": "KTlO2", "space_group": "R-3m", "property": "lattice thermal conductivity", "of": {"temperature_K": 600}, "method": {"name": "the phonons' Boltzmann equation with three-phonon, four-phonon and isotope scattering, and wave-like tunnelling between branches, on forces from r²SCAN", "program": "The DFT code, phono3py 4.13 and FourPhonon 1.3, with our own scripts for the force constants", "known_error": "In our tests near 300 K, some in PBEsol, crystals that were too anharmonic for this method or had imaginary modes came out at 0.3 to 4 times the measured value."}, "notes": ["The crystal is taken as perfectly ordered, and any mixing of its elements on one kind of site, as in a solid solution, would usually lower the conductivity, and greatly if their masses differ widely.", "Wavevectors q are in the reciprocal axes of the conventional cell.", "The vibrations are calculated without spin–orbit coupling, which can shift them with such heavy atoms.", "The remaining notes are on the crystal's structure and ground state.", "The gap in r²SCAN is typically 20 to 30% too narrow, by our tests."], "caution": "Some of these results are doubtful; see the notes after them.", "structure": {"cell": {"a": 3.449, "c": 18.302}, "sites": [["K", "3a", 0, 0, 0], ["Tl", "3b", 0, 0, 0.5], ["O", "6c", 0, 0, 0.232]], "relaxed_in": "r²SCAN", "starting_structure": "a calculated one from the Materials Project"}, "values": {"conductivity_W_per_m_K": null}, "ground_state": {"method": "r²SCAN", "program": "dft", "energy_above_hull_meV_per_atom": 0, "magnetic_order": "none"}, "notes_on_the_results": {"notes": ["The conductivity isn't settled, since in displacements as large as thermal motion's at 600 K the cubic forces are 32.7% of the harmonic ones, and we trust force constants of the lattice at rest only up to 30%. The fitted force constants give no imaginary phonon.", "Its phonons' widths are on average 9.7% of their frequencies, where we trust this perturbation theory only up to 8%. The solution itself came to 2.29 W/(m K), as a mean over directions. That and the figures below may be far off, and count as no values. In our tests, crystals that were too anharmonic mostly came out at 0.4 to 0.9 times their measured conductivities, but CuI at 4 times. The force constants were fitted to the forces in 108 randomly displaced supercells, with Born charges found by perturbation theory with r²SCAN.", "By direction, the solution came to 2.62 W/(m K) in the plane of a and b, and 1.63 along c.", "The heat capacity is 2.55 MJ/(m³ K). In displacements as large as classical thermal motion's, the cubic forces are 33% of the harmonic ones. The strongest bonds set that figure, which says little of a loosely held atom. Over all the modes, most of which carry little heat, the phonons' widths are on average 9.7% of their frequencies. Four-phonon collisions make 13% of the scattering of those that carry the heat.", "Half of the heat is carried by phonons below 67 cm⁻¹, and nine tenths below 170, in a spectrum that reaches 448. Half is carried by free paths of over 5.9 nm, in modes that hold 2.5% of the heat capacity. Half is carried by phonons that are faster than 2.3 km/s, and half by those that live longer than 2.6 ps. These medians follow whichever modes still carry the heat, so more scattering can raise them.", "By frequency, in steps of 50 cm⁻¹ from zero, the shares of the heat are 37, 34, 16, 5, 2 and 4%, with 3% above 300. By branch, counted from the lowest at each wavevector, the first 6 carry 13, 33, 31, 7, 5 and 2%, and the other 6 together 8%.", "These are the 8 modes with the largest shares of the heat on this mesh of 3,969 wavevectors, each with its number of equivalent wavevectors, its frequency, speed and lifetime, and their joint share: branch 3 at q = (1/21, 0, 0), ×6, 24 cm⁻¹, 4.4 km/s, 23 ps, 3.8%; branch 3 at q = (0, 0, 1/3), ×2, 26 cm⁻¹, 4.1 km/s, 59 ps, 3.7%; branch 2 at q = (0, 1/21, 1/3), ×6, 20 cm⁻¹, 2.5 km/s, 46 ps, 2.3%; branch 3 at q = (0, 1/21, 1/3), ×6, 33 cm⁻¹, 4.0 km/s, 14 ps, 1.9%; branch 1 at q = (1/21, 0, 1/3), ×6, 18 cm⁻¹, 2.2 km/s, 38 ps, 1.5%; branch 2 at q = (1/21, 0, 1/3), ×6, 20 cm⁻¹, 2.5 km/s, 25 ps, 1.3%; branch 2 at q = (1/21, 1/21, 0), ×6, 20 cm⁻¹, 2.3 km/s, 33 ps, 1.2%; branch 2 at q = (1/21, 1/21, 1/3), ×12, 26 cm⁻¹, 2.3 km/s, 16 ps, 1.1%. The modes nearest Γ also stand for the longer waves that the mesh misses, so their shares, and those of the lowest frequencies, depend on the mesh.", "It would be 13% higher without four-phonon scattering, the same with one isotope of each element, and 1% lower by relaxation times, which treat every collision as resisting the flow. Tunnelling between modes gives 13% of it, or 0.30 W/(m K), which is left out of the shares of the heat above. Our own correction for the longest sound waves, which phono3py's mesh samples poorly, gives 7% of the conductivity. In grains of 100 nm, whose walls scatter every phonon, it is 1.98 W/(m K), or 86% as much. That includes 0.30 W/(m K) of tunnelling, which was calculated again with the walls' scattering added to the modes' widths. Of the heat in those grains, tunnelling aside, half is carried below 77 cm⁻¹ and nine tenths below 193, and the lowest three branches carry 73%. With tunnelling, the conductivity within such a grain is 2.36 W/(m K) along a, 2.36 along b and 1.21 along c. Tunnelling isn't calculated again for the mean values without four-phonon scattering and with one isotope of each element, but is held at 0.30 W/(m K).", "By the fitted force constants, the lowest optical mode at Γ is 106 cm⁻¹, moving the atoms mostly perpendicular to c, with 82% of its kinetic energy on K and 18% on Tl; and the lowest mode of the waves that double the cell, at q = (0, 0, 3/2), is 43 cm⁻¹, moving the atoms mostly perpendicular to c, with 92% of its kinetic energy on Tl. A mode can be low because its atoms are heavy, so these shares needn't show which atom is held most loosely.", "At 600 K its phonons are strongly damped. Heat then also shifts their frequencies, which is left out, and can change the value by a third or more.", "A separate calculation of its harmonic spectrum, by frozen waves, found no imaginary mode at its own wavevectors."]}, "run_times": {"this_property": ["Drawing of randomly displaced supercells: 1 s on 4 vCPUs (Intel Xeon).", "r²SCAN single point, 14 runs (32 atoms): from 7 s (18 k-points) to 15 s (36 k-points) on 16 vCPUs (AMD EPYC), summing to 2.2 min.", "r²SCAN single point, 98 runs: from 8 s (16 atoms, 3×3×3 k-mesh) to 21 s (28 atoms, 20 k-points) on 4 vCPUs (AMD EPYC), summing to 21 min.", "r²SCAN DFPT permittivity and Born charges with their ground state (4 atoms, 432 k-points, further k-points of its own for the field's response): 28 s on 4 vCPUs (AMD EPYC).", "phono3py and FourPhonon, phonon Boltzmann transport with three-phonon scattering and randomly sampled four-phonon processes, after a fit of force constants to given forces (4 atoms, 3,969 three-phonon q-points): 2.9 min on 16 vCPUs (Intel Xeon).", "Together these used 2.8 vCPU-hours."]}}